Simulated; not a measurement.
{"formula": "La2Mg3Cu2", "space_group": "C2/m", "property": "Bader charges", "method": {"name": "r²SCAN, with Bader's analysis of the density", "program": "our DFT code", "known_error": "In our tests on over 100 crystals, our DFT code's and VASP's mean charges of an element differed by 0.01 e in the median, and by about 0.3 e at most, in perchlorates, where our DFT code's match a calculation with all the electrons."}, "notes": ["Sites are numbered by element in the order of the structure's list, and are given only where an element's atoms differ by 0.05 e or more.", "A Bader charge is not an oxidation state: in a salt it's usually smaller, and in an alloy it also counts how the atoms share the space.", "Our own script averages the atoms' charges, and gives any maximum of the density on a bond between two like atoms of a non-metal or metalloid to those atoms.", "Electrons between the atoms, as in an electride, count as an atom's unless the density has a maximum there."], "structure": {"cell": {"a": 9.672, "b": 4.648, "c": 7.417, "beta": 92.72}, "sites": [["La", "4i", 0.3617, 0, 0.6497], ["Mg", "2a", 0, 0, 0], ["Mg", "4i", 0.3289, 0, 0.1367], ["Cu", "4i", 0.0626, 0, 0.6494]], "relaxed_in": "r²SCAN", "starting_structure": "a calculated one from the Alexandria database"}, "values": {"mean_charges_e": {"La": 1.07, "Mg": 0.61, "Cu": -1.98}, "charges_of_unlike_sites_e": {"Mg1": 0.92, "Mg2": 0.45}, "mean_basin_volumes_Å3": {"La": 26.5, "Mg": 16.8, "Cu": 31.5}}, "ground_state": {"method": "r²SCAN", "program": "our DFT code", "energy_above_hull_meV_per_atom": 29, "magnetic_order": "none"}, "run_times": {"this_property": ["Our DFT code, r²SCAN single point with Bader charges (7 atoms, 576 k-points): 17 s on 16 vCPUs (AMD EPYC)."]}}